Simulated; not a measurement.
{"formula": "Tl2Cu3(SeO3)6", "space_group": "P-1", "property": "magnetic ordering temperature, exchange couplings and magnons", "method": {"name": "r²SCAN fit to collinear orders' energies, with a classical Monte Carlo", "program": "The DFT code and UppASD 6.0.2", "known_error": "On insulators in our tests, it came within a quarter of the measured ordering temperature for 8 of 17, and was mostly too high."}, "notes": ["The couplings are from the energies of collinear orders, with the relaxed crystal held. 21 runs were made, in cells of up to 58 atoms. The k-meshes have 12 to 30 points.", "The Curie–Weiss temperature is much rougher than an ordering temperature, and can have the wrong sign where couplings compete.", "With the same couplings, quantum spins S would have mean-field and Curie–Weiss temperatures (S + 1)/S times as large as these classical ones.", "An element's sites are numbered as they come in the structure.", "The values leave out spin–orbit coupling.", "The remaining notes are on the crystal's structure and ground state.", "r²SCAN can choose the wrong magnetic order, or give one to a crystal that really has none."], "caution": "Some of these results are doubtful; see the notes after them.", "values": {"neel_temperature_K": null}, "structure": {"cell": {"a": 4.742, "b": 9.697, "c": 10.106, "alpha": 67.35, "beta": 82.03, "gamma": 79.16}, "sites": [["Tl", "2i", 0.44, 0.3165, 0.6787], ["Cu", "1a", 0, 0, 0], ["Cu", "2i", 0.2065, 0.527, 0.0894], ["Se", "2i", 0.0852, 0.0764, 0.6509], ["Se", "2i", 0.3113, 0.6475, 0.6738], ["Se", "2i", 0.3793, 0.2158, 0.0357], ["O", "2i", 0.0203, 0.9643, 0.8255], ["O", "2i", 0.0731, 0.7462, 0.36], ["O", "2i", 0.104, 0.3609, 0.0388], ["O", "2i", 0.1288, 0.4946, 0.7295], ["O", "2i", 0.2599, 0.1494, 0.9213], ["O", "2i", 0.3725, 0.6937, 0.0964], ["O", "2i", 0.4233, 0.4214, 0.4252], ["O", "2i", 0.4329, 0.1056, 0.6402], ["O", "2i", 0.4829, 0.6244, 0.8192]], "relaxed_in": "r²SCAN", "starting_structure": "a measured one from the Crystallography Open Database"}, "ground_state": {"method": "r²SCAN", "program": "dft", "energy_above_hull_meV_per_atom": 0, "magnetic_order": "antiferromagnetic"}, "notes_on_the_results": {"notes": ["This fit gave KCuF₃ five times its measured temperature, so with spins on Cu none of the figures below is given as a value.", "They are fitted to E = −Σ J e·e over pairs of unit vectors, so a positive J favours parallel spins. There are 9 couplings, out to 8.1 Å, which take in those of longer bonds. Of the couplings, 3 are too small to tell from none, and taken as none. The fit has no separate term for 3 bonds within that reach. The fit misses the energies by 0.06 meV per spin, where those energies span 26 meV per spin. The spins are Cu1 1.0 and Cu2 1.0 μB, by the orders' net moments.", "The chief couplings in meV, each with the first atom's number of such neighbours and how their spins lie: Cu2–Cu2 −16.4 (1 at 3.08 Å, opposed), −0.6 (2 at 4.74 Å, parallel); Cu1–Cu2 −0.14 (2 at 4.26 Å, opposed), +0.6 (2 at 5.79 Å, parallel), −0.19 (2 at 6.04 Å, parallel), −11.3 (2 at 6.19 Å, opposed).", "All of one atom's couplings add up to: Cu1 +23.6, Cu2 +27.1 meV. In such a sum each counts as positive where it favours this order. In the model, parallel spins lie 26 meV per spin above this order, with the structure held.", "Cooled in UppASD, the model ends in a spiral or canted state, 0.20 meV per spin below this order. That gain is 1.5% of the cooled state's energy. In that state the Cu2–Cu2 pairs at 4.74 Å that are parallel in this order have a mean cosine of 0.00, and the Cu1–Cu2 pairs at 5.79 Å that are parallel in this order have a mean cosine of +0.12.", "In a classical Monte Carlo (UppASD) the cooled state orders at 12 K, against 102 K in mean field. That state isn't the collinear order that was calculated. Its layers or chains are hardly coupled, or their couplings cancel, and a lone layer or chain of such spins never quite orders. So the Monte Carlo's figure is only an estimate: the temperature at which the order spreads across the finite sample that was simulated, or across one of its layers. Whether and where the real crystal orders would depend on its anisotropy and on quantum fluctuations, which are left out. The Curie–Weiss temperature is −102 K.", "The remaining notes are on the crystal's structure and ground state.", "Without a U, the gap in r²SCAN of a compound with moments on an open d shell can be several times too narrow."]}, "run_times": {"this_property": ["r²SCAN single point, 21 runs (spin-polarised): from 23 s (29 atoms, 30 k-points) to 1.8 min (58 atoms, 18 k-points) on 16 vCPUs, summing to 21 min.", "UppASD, classical Heisenberg Monte Carlo temperature scan with the model's ground state (6 spins and 22 couplings per cell, supercells of some thousands of spins): 65 s on 16 vCPUs (AMD EPYC).", "Together these used 6.0 vCPU-hours."]}}